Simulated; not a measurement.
{"formula": "YSb", "space_group": "Fm-3m", "property": "the elastic constants, and the bulk, shear and Young's moduli", "method": {"name": "small strains, starting from the crystal as relaxed in vdW-DF2", "program": "VASP 6.6.1", "run_in": "vdW-DF2", "as_run": ["VASP strained the relaxed crystal, in vdW-DF2."], "in_general": "The cell is strained slightly along each independent direction, its atoms are relaxed, and the elastic constants are read from the stresses, in the ground state's own method and magnetic order. The moduli are Hill's means for a dense polycrystal at 0 K. They say how a perfect crystal gives at first, and nothing of when it yields or breaks. Our DFT code, VASP or ABINIT gives the forces and stresses, and our own scripts fit the constants to them. Outside our DFT code they also relax the atoms, and they correct VASP's stress for its cutoff."}, "notes": ["VASP strained the relaxed crystal, in vdW-DF2."], "values": {"bulk_modulus_in_GPa": 54, "shear_modulus_in_GPa": 35, "Young's_modulus_in_GPa": 86}, "structure": {"cell": {"a": 6.359}, "sites": [["Y", "4a", 0, 0, 0], ["Sb", "4b", 0.5, 0.5, 0.5]], "relaxed_in": "vdW-DF2", "starting_structure": "a measured one from the Crystallography Open Database"}, "notes_on_the_results": {"notes": ["Elastic constants in GPa (atoms relaxed under strains of about 2%): C₁₁ = 124, C₁₂ = 18.6, C₄₄ = 26.3.", "A polycrystal, by Hill's mean: bulk modulus 53.6 GPa, shear modulus 34.8 GPa, Young's modulus 85.8 GPa, Poisson's ratio 0.23."]}, "run_times": {"this_calculation": ["The learned potential PET-OMat, finite-difference Hessian to precondition DFT's relaxation, 2 runs (2 atoms): 1 s each on 4 vCPUs (AMD EPYC).", "VASP, vdW-DF2 relaxation in a fixed cell for the elastic constants, 2 runs (2 atoms, 18×18×18 k-mesh, 1 step): 3.4 to 35 min each on 16 vCPUs (AMD EPYC).", "Together these used 10 vCPU-hours."]}}